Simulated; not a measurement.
{"material": "amorphous Hf₀.₇Sn₀.₃O₂ on Si", "family": "amorphous insulators on silicon, germanium and other cubic channels", "design": {"channel": "Si", "host": "Hf", "guest": "Sn", "share": 0.3, "nitrogen": 0}, "what": "one periodic stack of amorphous Hf₀.₇Sn₀.₃O₂ and Si(001), with two interfaces", "formula": "Hf26Sn11O90Si88", "method": "A stack is periodic, with two abrupt interfaces on Si(001), and has no native oxide, interlayer, hydrogen or fixed charge. The insulator has just enough extra anions to take the electrons of the faces' cut bonds. The insulator was melted and quenched between the faces by the learned potential PET-MAD, with every mass set to 25 u, under restraints that keep the channel whole, its back bonds free of anions, the anions apart and the film unpolarised. Then r²SCAN relaxed it for up to about eight steps at one k-point, with the channel's inner planes held, and lined up the two sides by the potentials at their atoms. The insulator's edges are medians over 6 cells of the glass alone, which PET-MAD quenched and r²SCAN relaxed. They are from PBE0 with 1/ε∞ of exact exchange, in one snapshot of PET-MAD's zero-point and 300 K vibrations. The channel's edges are HSE06's at r²SCAN's lattice, with the valence edge raised as spin–orbit coupling raises r²SCAN's. The code is our DFT code, but for the channel's lattice and spin–orbit shift and the glass's ε∞, which are VASP's.", "check_against_measurements": {"summary": "This method failed its check, against internal photoemission from one group on 12 channels and photoemission from seven groups on silicon. Between channels, a change in the insulator's conduction edge over the channel's valence edge was 0.68 eV off (root mean square), where 0.5 was allowed and predicting no change gives 0.70. A change of insulator was 0.69 eV off for electrons, against 0.64, and 0.87 for holes, against 0.92. Without silica, both were about twice as far off as predicting no change. Against internal photoemission, the conduction edges of insulators other than silica lay 0.5 eV too low on silicon, on average, and 0.5 eV too high on germanium. Barriers for holes were 0.7 eV too high on average, and Al₂O₃'s and HfO₂'s on silicon 0.9 to 2.3 eV too high. Nine of the alloy channels weren't compared, SiGe among them. The channel's gap, which the barrier for electrons subtracts, is unchecked, as are the density, the permittivity and the bonds.", "properties": {}}, "caveats": ["The potential feels no long-range field, and it sets where the ions near the interface end up, and so the interface's dipole. Melting eight pairs again in r²SCAN moved their mean barriers by up to 0.7 eV, and the standard errors leave that out.", "A stack has a gap if r²SCAN gives it over 0.3 eV at its one k-point. The others are averaged in, and the mean is unsound if they are the majority.", "By our own rule, a cell is partly crystallised if its cations' strongest Bragg peak is over half a perfect crystal's. Glassy ones have 0.15 to 0.4 of it, and some lie between.", "The hybrid's gaps of these glasses can miss those of real films by about 2 eV either way. Silica's is 9.9 eV against a measured 8.9 (Afanas'ev and Stesmans, 2000)."], "against_photoemission": "This very pair wasn't compared. In the check's HfO₂ on Si, the insulator's conduction edge over the channel's valence edge is 0.65 eV below the median of 3 series of measurements (whose values span 0.1 eV), and the barrier for holes is 1.12 eV above the median of 6 series of measurements (whose values span 0.6 eV). In the check's Hf₀.₇Si₀.₃O₂ on Si, the insulator's conduction edge over the channel's valence edge is 0.37 eV below the median of 2 series of measurements (whose values span 0.5 eV), and the barrier for holes is 1.20 eV above the median of 2 series of measurements (whose values span 0.6 eV). In the check's Hf₀.₉Si₀.₁O₂ on Si, the insulator's conduction edge over the channel's valence edge is 0.25 eV below one group's measured value, and the barrier for holes is 0.63 eV above one group's measured value. This design may miss by another amount.", "this_stack": {"electron_barrier_ev": 1.856, "hole_barrier_ev": 1.996, "r2scan_gap_at_one_k_point_ev": 0.1}, "mean_of_all_stacks": {"electron_barrier_ev": 1.058, "hole_barrier_ev": 2.794, "percent_with_a_gap": 60.0}, "partly_crystallised": false, "strongest_bragg_peak_of_the_cations": 0.382, "mean_atom_of_the_channel_faces": {"bonds_to_insulator_anions": 2.125, "bonds_to_insulator_cations": 0.0, "bonds_along_the_face": 0.0, "share_with_under_four_bonds": 0.0}, "largest_force_left_ev_angstrom": 0.104, "quench_ps": 14.7, "structure_from_learned_potential": {"lattice_angstrom": [[10.88, 0.0, 0.0], [0.0, 10.88, 0.0], [0.0, 0.0, 29.947]], "sites_fractional": [["Si", 0.9991, 0.056, 0.4757], ["Si", 0.2131, 0.2203, 0.4558], ["Si", 0.9841, 0.4801, 0.4531], ["Si", 0.2896, 0.7701, 0.4671], ["Si", 0.4779, 0.9974, 0.4574], ["Si", 0.7607, 0.2853, 0.4572], ["Si", 0.5146, 0.5327, 0.4517], ["Si", 0.7264, 0.7376, 0.4528], ["Si", 0.1202, 0.3685, 0.4079], ["Si", 0.3719, 0.1325, 0.4104], ["Si", 0.1589, 0.847, 0.4095], ["Si", 0.3657, 0.6369, 0.4068], ["Si", 0.6203, 0.3833, 0.4082], ["Si", 0.8666, 0.1229, 0.4148], ["Si", 0.6209, 0.8853, 0.4102], ["Si", 0.8775, 0.6299, 0.4105], ["Si", 0.9937, 0.2429, 0.3644], ["Si", 0.254, 0.9998, 0.3646], ["Si", 0.0043, 0.7512, 0.3654], ["Si", 0.2474, 0.4978, 0.3643], ["Si", 0.4998, 0.252, 0.3643], ["Si", 0.7504, 0.0018, 0.3649], ["Si", 0.5008, 0.7557, 0.3632], ["Si", 0.753, 0.5035, 0.3636], ["Si", 0.125, 0.125, 0.3179], ["Si", 0.375, 0.375, 0.3179], ["Si", 0.125, 0.625, 0.3179], ["Si", 0.375, 0.875, 0.3179], ["Si", 0.625, 0.125, 0.3179], ["Si", 0.875, 0.375, 0.3179], ["Si", 0.625, 0.625, 0.3179], ["Si", 0.875, 0.875, 0.3179], ["Si", 0.0, 0.0, 0.2725], ["Si", 0.25, 0.25, 0.2725], ["Si", 0.0, 0.5, 0.2725], ["Si", 0.25, 0.75, 0.2725], ["Si", 0.5, 0.0, 0.2725], ["Si", 0.75, 0.25, 0.2725], ["Si", 0.5, 0.5, 0.2725], ["Si", 0.75, 0.75, 0.2725], ["Si", 0.125, 0.375, 0.2271], ["Si", 0.375, 0.125, 0.2271], ["Si", 0.125, 0.875, 0.2271], ["Si", 0.375, 0.625, 0.2271], ["Si", 0.625, 0.375, 0.2271], ["Si", 0.875, 0.125, 0.2271], ["Si", 0.625, 0.875, 0.2271], ["Si", 0.875, 0.625, 0.2271], ["Si", 0.0, 0.25, 0.1816], ["Si", 0.25, 0.0, 0.1816], ["Si", 0.0, 0.75, 0.1816], ["Si", 0.25, 0.5, 0.1816], ["Si", 0.5, 0.25, 0.1816], ["Si", 0.75, 0.0, 0.1816], ["Si", 0.5, 0.75, 0.1816], ["Si", 0.75, 0.5, 0.1816], ["Si", 0.125, 0.125, 0.1362], ["Si", 0.375, 0.375, 0.1362], ["Si", 0.125, 0.625, 0.1362], ["Si", 0.375, 0.875, 0.1362], ["Si", 0.625, 0.125, 0.1362], ["Si", 0.875, 0.375, 0.1362], ["Si", 0.625, 0.625, 0.1362], ["Si", 0.875, 0.875, 0.1362], ["Si", 0.0067, 0.9997, 0.0894], ["Si", 0.2541, 0.2446, 0.0908], ["Si", 0.0024, 0.4966, 0.0918], ["Si", 0.2539, 0.7496, 0.0889], ["Si", 0.4985, 0.0011, 0.09], ["Si", 0.7529, 0.2496, 0.0879], ["Si", 0.5011, 0.4976, 0.0895], ["Si", 0.7492, 0.7509, 0.0944], ["Si", 0.1251, 0.368, 0.0476], ["Si", 0.3832, 0.1303, 0.0435], ["Si", 0.1451, 0.887, 0.0427], ["Si", 0.3732, 0.6184, 0.0427], ["Si", 0.6292, 0.3778, 0.0416], ["Si", 0.885, 0.126, 0.0426], ["Si", 0.6231, 0.8682, 0.0488], ["Si", 0.8801, 0.6318, 0.0518], ["Si", 0.0329, 0.232, 0.9951], ["Si", 0.2125, 0.0095, 0.9743], ["Si", 0.9902, 0.7704, 0.0057], ["Si", 0.2582, 0.4706, 0.999], ["Si", 0.4804, 0.2775, 0.9936], ["Si", 0.7727, 0.9697, 0.0065], ["Si", 0.5227, 0.7253, 0.0001], ["Si", 0.7444, 0.5352, 0.0021], ["Sn", 0.2628, 0.3084, 0.8598], ["O", 0.7904, 0.2282, 0.745], ["O", 0.353, 0.5489, 0.5944], ["Hf", 0.6282, 0.5131, 0.825], ["O", 0.2533, 0.4634, 0.7419], ["O", 0.4448, 0.2008, 0.7437], ["O", 0.8343, 0.5433, 0.6436], ["O", 0.7281, 0.0451, 0.539], ["O", 0.1125, 0.938, 0.9456], ["Sn", 0.4508, 0.1522, 0.6686], ["O", 0.5551, 0.0365, 0.8922], ["O", 0.1017, 0.5356, 0.5984], ["Sn", 0.9379, 0.2473, 0.8828], ["Hf", 0.7516, 0.3584, 0.6461], ["Sn", 0.2386, 0.9094, 0.686], ["Hf", 0.6169, 0.303, 0.7424], ["O", 0.692, 0.7163, 0.7578], ["O", 0.6386, 0.4659, 0.6037], ["O", 0.623, 0.1816, 0.8047], ["Hf", 0.7669, 0.0562, 0.777], ["Hf", 0.9631, 0.8749, 0.7292], ["O", 0.5398, 0.2429, 0.947], ["Sn", 0.0953, 0.9637, 0.5708], ["O", 0.6617, 0.7032, 0.6728], ["O", 0.9482, 0.485, 0.7208], ["O", 0.6694, 0.8395, 0.5942], ["O", 0.4513, 0.4839, 0.4958], ["O", 0.9513, 0.0065, 0.7771], ["O", 0.133, 0.0896, 0.4532], ["O", 0.8406, 0.5109, 0.9622], ["O", 0.2251, 0.245, 0.7971], ["O", 0.1429, 0.1206, 0.6073], ["O", 0.097, 0.8118, 0.6064], ["Hf", 0.5889, 0.2171, 0.883], ["O", 0.7006, 0.4429, 0.7056], ["O", 0.2449, 0.0152, 0.54], ["O", 0.7759, 0.1595, 0.8891], ["O", 0.0229, 0.6478, 0.8779], ["O", 0.0579, 0.5078, 0.4982], ["Hf", 0.8032, 0.8797, 0.5561], ["O", 0.5511, 0.6508, 0.5622], ["O", 0.0441, 0.4706, 0.7963], ["O", 0.1533, 0.1459, 0.9845], ["O", 0.9722, 0.1735, 0.5073], ["O", 0.6081, 0.8151, 0.8857], ["O", 0.4606, 0.2939, 0.5504], ["O", 0.1058, 0.1685, 0.8706], ["Hf", 0.7972, 0.6044, 0.7146], ["O", 0.0276, 0.7057, 0.9587], ["Sn", 0.4517, 0.0795, 0.7972], ["Hf", 0.2649, 0.8348, 0.8103], ["Hf", 0.4343, 0.8922, 0.9041], ["O", 0.6245, 0.63, 0.4622], ["O", 0.4465, 0.1134, 0.6011], ["O", 0.0003, 0.9345, 0.5076], ["O", 0.3687, 0.376, 0.9849], ["O", 0.1381, 0.608, 0.6784], ["Sn", 0.3781, 0.7414, 0.5773], ["O", 0.7728, 0.7967, 0.498], ["O", 0.3791, 0.3295, 0.6744], ["O", 0.7119, 0.259, 0.5073], ["O", 0.7094, 0.0034, 0.9608], ["Sn", 0.934, 0.3409, 0.7633], ["O", 0.6001, 0.3978, 0.8723], ["O", 0.2742, 0.0137, 0.7838], ["Hf", 0.2562, 0.2815, 0.7298], ["O", 0.3934, 0.8763, 0.467], ["O", 0.5255, 0.4482, 0.7707], ["Hf", 0.2663, 0.4771, 0.6512], ["O", 0.633, 0.6277, 0.9869], ["Hf", 0.2951, 0.18, 0.5659], ["Hf", 0.0994, 0.0977, 0.8051], ["O", 0.2216, 0.2693, 0.5072], ["O", 0.2679, 0.113, 0.6895], ["O", 0.8783, 0.8664, 0.9973], ["O", 0.747, 0.9374, 0.8281], ["O", 0.9023, 0.8879, 0.8979], ["O", 0.1707, 0.4971, 0.9564], ["O", 0.0476, 0.9883, 0.6866], ["Hf", 0.0698, 0.8297, 0.8955], ["O", 0.2362, 0.3398, 0.5909], ["O", 0.4392, 0.9026, 0.8305], ["O", 0.6148, 0.2417, 0.6783], ["O", 0.8969, 0.248, 0.6569], ["O", 0.4156, 0.1923, 0.8512], ["O", 0.7902, 0.455, 0.793], ["Hf", 0.0968, 0.4073, 0.5535], ["O", 0.2745, 0.7102, 0.5146], ["O", 0.4946, 0.0725, 0.5029], ["O", 0.9328, 0.4316, 0.878], ["O", 0.7097, 0.2268, 0.596], ["Hf", 0.6103, 0.7989, 0.8153], ["O", 0.9191, 0.7338, 0.6869], ["Sn", 0.8573, 0.1798, 0.5591], ["O", 0.9346, 0.2169, 0.8156], ["Hf", 0.5991, 0.8516, 0.7112], ["O", 0.3414, 0.0081, 0.9487], ["O", 0.0658, 0.2103, 0.7396], ["O", 0.5013, 0.645, 0.819], ["Hf", 0.6967, 0.6578, 0.6093], ["O", 0.9861, 0.2975, 0.9488], ["O", 0.8674, 0.3895, 0.4627], ["Hf", 0.0022, 0.5273, 0.9315], ["Sn", 0.5852, 0.158, 0.5521], ["O", 0.1402, 0.8162, 0.7437], ["O", 0.7451, 0.6505, 0.8422], ["O", 0.1085, 0.9165, 0.8352], ["Hf", 0.9135, 0.5803, 0.8274], ["O", 0.5088, 0.9816, 0.6804], ["O", 0.778, 0.9389, 0.7234], ["O", 0.3899, 0.582, 0.6864], ["O", 0.9487, 0.6899, 0.7734], ["Hf", 0.0031, 0.6632, 0.6294], ["Hf", 0.1067, 0.5975, 0.7455], ["Hf", 0.4069, 0.594, 0.7512], ["O", 0.9438, 0.3353, 0.5733], ["Hf", 0.7337, 0.9525, 0.8962], ["O", 0.8671, 0.7146, 0.5843], ["Hf", 0.0586, 0.1748, 0.6666], ["Sn", 0.4938, 0.4725, 0.5612], ["O", 0.5878, 0.9666, 0.769], ["O", 0.1466, 0.3359, 0.6752], ["O", 0.4593, 0.7839, 0.9576], ["O", 0.2733, 0.8084, 0.8798], ["O", 0.2549, 0.6573, 0.7875], ["O", 0.4538, 0.7766, 0.7448], ["O", 0.9209, 0.0151, 0.5875]]}, "structure_after_r2scan": {"lattice_angstrom": [[10.88, 0.0, 0.0], [0.0, 10.88, 0.0], [0.0, 0.0, 29.947]], "sites_fractional": [["Si", 0.9905, 0.0634, 0.4816], ["Si", 0.2076, 0.2198, 0.4563], ["Si", 0.9749, 0.4737, 0.4543], ["Si", 0.2816, 0.7664, 0.4648], ["Si", 0.4739, 0.99, 0.4578], ["Si", 0.7477, 0.2842, 0.4558], ["Si", 0.5124, 0.5287, 0.451], ["Si", 0.7205, 0.7346, 0.4526], ["Si", 0.1177, 0.3683, 0.407], ["Si", 0.3695, 0.1309, 0.4106], ["Si", 0.1448, 0.8552, 0.4109], ["Si", 0.3644, 0.6325, 0.407], ["Si", 0.6168, 0.3841, 0.4057], ["Si", 0.8628, 0.1234, 0.417], ["Si", 0.6173, 0.8833, 0.4083], ["Si", 0.8737, 0.6274, 0.4097], ["Si", 0.9903, 0.2405, 0.3654], ["Si", 0.2513, 0.9987, 0.3649], ["Si", 0.0013, 0.7502, 0.3655], ["Si", 0.2458, 0.497, 0.3641], ["Si", 0.497, 0.2497, 0.3639], ["Si", 0.7508, 0.0016, 0.3656], ["Si", 0.498, 0.7516, 0.3631], ["Si", 0.7517, 0.5022, 0.3629], ["Si", 0.125, 0.125, 0.3179], ["Si", 0.375, 0.375, 0.3179], ["Si", 0.125, 0.625, 0.3179], ["Si", 0.375, 0.875, 0.3179], ["Si", 0.625, 0.125, 0.3179], ["Si", 0.875, 0.375, 0.3179], ["Si", 0.625, 0.625, 0.3179], ["Si", 0.875, 0.875, 0.3179], ["Si", 0.0, 0.0, 0.2725], ["Si", 0.25, 0.25, 0.2725], ["Si", 0.0, 0.5, 0.2725], ["Si", 0.25, 0.75, 0.2725], ["Si", 0.5, 0.0, 0.2725], ["Si", 0.75, 0.25, 0.2725], ["Si", 0.5, 0.5, 0.2725], ["Si", 0.75, 0.75, 0.2725], ["Si", 0.125, 0.375, 0.2271], ["Si", 0.375, 0.125, 0.2271], ["Si", 0.125, 0.875, 0.2271], ["Si", 0.375, 0.625, 0.2271], ["Si", 0.625, 0.375, 0.2271], ["Si", 0.875, 0.125, 0.2271], ["Si", 0.625, 0.875, 0.2271], ["Si", 0.875, 0.625, 0.2271], ["Si", 0.0, 0.25, 0.1816], ["Si", 0.25, 0.0, 0.1816], ["Si", 0.0, 0.75, 0.1816], ["Si", 0.25, 0.5, 0.1816], ["Si", 0.5, 0.25, 0.1816], ["Si", 0.75, 0.0, 0.1816], ["Si", 0.5, 0.75, 0.1816], ["Si", 0.75, 0.5, 0.1816], ["Si", 0.125, 0.125, 0.1362], ["Si", 0.375, 0.375, 0.1362], ["Si", 0.125, 0.625, 0.1362], ["Si", 0.375, 0.875, 0.1362], ["Si", 0.625, 0.125, 0.1362], ["Si", 0.875, 0.375, 0.1362], ["Si", 0.625, 0.625, 0.1362], ["Si", 0.875, 0.875, 0.1362], ["Si", 0.0064, 0.9989, 0.0891], ["Si", 0.2507, 0.2472, 0.0907], ["Si", 0.0022, 0.4964, 0.0919], ["Si", 0.2541, 0.7488, 0.0888], ["Si", 0.5003, 0.9977, 0.0898], ["Si", 0.7533, 0.2488, 0.0879], ["Si", 0.5005, 0.4978, 0.0894], ["Si", 0.7486, 0.7512, 0.0939], ["Si", 0.1229, 0.3695, 0.0463], ["Si", 0.3945, 0.1424, 0.0456], ["Si", 0.1431, 0.8838, 0.0424], ["Si", 0.3727, 0.6184, 0.0422], ["Si", 0.6295, 0.3779, 0.042], ["Si", 0.8837, 0.125, 0.0422], ["Si", 0.6229, 0.8672, 0.0472], ["Si", 0.8798, 0.6306, 0.0518], ["Si", 0.0328, 0.2286, 0.9954], ["Si", 0.2044, 0.002, 0.9749], ["Si", 0.9887, 0.7681, 0.0052], ["Si", 0.2571, 0.4721, 0.9987], ["Si", 0.4821, 0.2838, 0.9919], ["Si", 0.7735, 0.9688, 0.006], ["Si", 0.5225, 0.7228, 0.9997], ["Si", 0.7447, 0.5351, 0.0022], ["Sn", 0.2535, 0.2984, 0.8596], ["O", 0.7839, 0.224, 0.7427], ["O", 0.3391, 0.5383, 0.5915], ["Hf", 0.6161, 0.5112, 0.8231], ["O", 0.2438, 0.4591, 0.7401], ["O", 0.4359, 0.1975, 0.7424], ["O", 0.8258, 0.5393, 0.6417], ["O", 0.7359, 0.0524, 0.5421], ["O", 0.1038, 0.9406, 0.9436], ["Sn", 0.4429, 0.1493, 0.6668], ["O", 0.5476, 0.0346, 0.8936], ["O", 0.0908, 0.528, 0.5974], ["Sn", 0.932, 0.2431, 0.8823], ["Hf", 0.7443, 0.36, 0.6433], ["Sn", 0.2352, 0.9032, 0.6899], ["Hf", 0.6096, 0.3009, 0.7404], ["O", 0.6767, 0.7098, 0.757], ["O", 0.6272, 0.4627, 0.6042], ["O", 0.6145, 0.176, 0.8027], ["Hf", 0.7569, 0.0507, 0.775], ["Hf", 0.952, 0.8678, 0.7288], ["O", 0.5401, 0.2452, 0.9457], ["Sn", 0.093, 0.9505, 0.5704], ["O", 0.6543, 0.7007, 0.6716], ["O", 0.9377, 0.4777, 0.7191], ["O", 0.657, 0.8349, 0.5916], ["O", 0.4486, 0.4763, 0.4944], ["O", 0.941, 0.0017, 0.776], ["O", 0.1198, 0.0962, 0.4548], ["O", 0.8407, 0.5062, 0.9626], ["O", 0.2176, 0.2368, 0.7965], ["O", 0.1336, 0.1088, 0.6064], ["O", 0.0974, 0.798, 0.6051], ["Hf", 0.5823, 0.2133, 0.8806], ["O", 0.6932, 0.4392, 0.7034], ["O", 0.2377, 0.0115, 0.5383], ["O", 0.7686, 0.1575, 0.8872], ["O", 0.0145, 0.6452, 0.8766], ["O", 0.0488, 0.5022, 0.4988], ["Hf", 0.7949, 0.877, 0.5559], ["O", 0.5401, 0.6438, 0.5614], ["O", 0.0343, 0.4667, 0.7954], ["O", 0.1551, 0.1415, 0.9877], ["O", 0.9715, 0.1706, 0.5186], ["O", 0.6025, 0.8137, 0.8855], ["O", 0.4509, 0.2879, 0.5498], ["O", 0.0972, 0.1598, 0.8696], ["Hf", 0.7872, 0.6011, 0.7144], ["O", 0.0242, 0.704, 0.9578], ["Sn", 0.442, 0.0747, 0.7951], ["Hf", 0.2608, 0.8268, 0.8096], ["Hf", 0.4288, 0.8895, 0.9045], ["O", 0.6212, 0.6269, 0.4629], ["O", 0.4393, 0.1096, 0.6001], ["O", 0.9933, 0.9329, 0.5082], ["O", 0.3682, 0.3786, 0.9838], ["O", 0.1273, 0.6001, 0.6773], ["Sn", 0.3653, 0.732, 0.5758], ["O", 0.7667, 0.8009, 0.496], ["O", 0.3684, 0.3243, 0.6729], ["O", 0.6734, 0.2612, 0.5003], ["O", 0.7119, 0.0032, 0.9599], ["Sn", 0.926, 0.3362, 0.7629], ["O", 0.5859, 0.3935, 0.8692], ["O", 0.2668, 0.0038, 0.7799], ["Hf", 0.2476, 0.2773, 0.7294], ["O", 0.3877, 0.8707, 0.4649], ["O", 0.5175, 0.4472, 0.7679], ["Hf", 0.254, 0.4691, 0.6498], ["O", 0.6343, 0.6272, 0.9862], ["Hf", 0.2886, 0.1742, 0.5656], ["Hf", 0.0901, 0.0904, 0.8039], ["O", 0.2179, 0.2692, 0.5069], ["O", 0.2574, 0.1092, 0.688], ["O", 0.8782, 0.8649, 0.9968], ["O", 0.7379, 0.9359, 0.8271], ["O", 0.8974, 0.8877, 0.8957], ["O", 0.1693, 0.4989, 0.956], ["O", 0.042, 0.9788, 0.6873], ["Hf", 0.0636, 0.8269, 0.8942], ["O", 0.2189, 0.3275, 0.5914], ["O", 0.4325, 0.9009, 0.8303], ["O", 0.6065, 0.2393, 0.6769], ["O", 0.8906, 0.2178, 0.6463], ["O", 0.4069, 0.1841, 0.8499], ["O", 0.7794, 0.4503, 0.792], ["Hf", 0.0802, 0.3973, 0.5543], ["O", 0.2653, 0.7072, 0.5124], ["O", 0.4965, 0.0536, 0.5047], ["O", 0.9262, 0.4271, 0.878], ["O", 0.697, 0.2316, 0.5947], ["Hf", 0.6029, 0.7957, 0.8155], ["O", 0.9105, 0.7276, 0.6858], ["Sn", 0.8647, 0.1677, 0.5762], ["O", 0.928, 0.2136, 0.8151], ["Hf", 0.5862, 0.8466, 0.7101], ["O", 0.3373, 0.0014, 0.9521], ["O", 0.0577, 0.203, 0.739], ["O", 0.4907, 0.6447, 0.8178], ["Hf", 0.687, 0.6553, 0.6082], ["O", 0.9869, 0.2896, 0.9481], ["O", 0.8599, 0.3824, 0.4638], ["Hf", 0.0005, 0.5254, 0.9307], ["Sn", 0.5847, 0.1592, 0.5491], ["O", 0.1277, 0.8045, 0.7434], ["O", 0.7352, 0.6465, 0.8411], ["O", 0.1029, 0.9099, 0.8332], ["Hf", 0.903, 0.5755, 0.8269], ["O", 0.5001, 0.9794, 0.6795], ["O", 0.7675, 0.9306, 0.7224], ["O", 0.3796, 0.576, 0.684], ["O", 0.933, 0.6824, 0.7717], ["Hf", 0.9946, 0.657, 0.6285], ["Hf", 0.0968, 0.5933, 0.7443], ["Hf", 0.3963, 0.5896, 0.7486], ["O", 0.9191, 0.3449, 0.5744], ["Hf", 0.7282, 0.9518, 0.8952], ["O", 0.8576, 0.7124, 0.5835], ["Hf", 0.0577, 0.1616, 0.6666], ["Sn", 0.484, 0.4656, 0.5602], ["O", 0.5777, 0.9605, 0.7678], ["O", 0.1342, 0.3285, 0.675], ["O", 0.4567, 0.7782, 0.9569], ["O", 0.2673, 0.8065, 0.8793], ["O", 0.2459, 0.6504, 0.7866], ["O", 0.436, 0.7743, 0.7423], ["O", 0.919, 0.9914, 0.5919]]}, "definitions": "The barrier for holes is the channel's valence edge less the insulator's, and that for electrons is the insulator's conduction edge less the channel's. By our own rule, the glass's valence edge passes over one filled level for every 20 anions, which in oxides usually puts it 0.2 to 0.7 eV under the highest, and with nitrogen can put it further. Its conduction edge passes over up to as many empty levels that are spread over fewer than ten atoms.", "run_times": ["r²SCAN and HSE06 on the channel's crystal in our DFT code (8 atoms): 26 s on 16 vCPUs (Intel Xeon).", "melt, quench and vibrations of the glass with PET-MAD, 6 runs (102 atoms): 1,607 to 2,035 s each on 4 vCPUs (AMD EPYC).", "r²SCAN relaxation of the glass in our DFT code, 6 runs (102 atoms): 215 to 489 s each on 16 vCPUs (AMD EPYC, Intel Xeon).", "levels of the glass in our DFT code, once with HSE06 and twice with dielectric-dependent PBE0, 6 runs (102 atoms): 404 to 1,233 s each on 16 vCPUs (AMD EPYC, Intel Xeon).", "melt and quench of the insulator on the channel with PET-MAD, 10 runs (215 atoms): 944 to 1,228 s each on 16 vCPUs (AMD EPYC).", "r²SCAN relaxation of the stack in our DFT code, 10 runs (215 atoms): 162 to 614 s each on 16 vCPUs (AMD EPYC, Intel Xeon)."]}